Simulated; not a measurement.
{"formula": "Ti2NbIn2", "space_group": "C2/m", "property": "electric field gradients and quadrupole couplings", "method": {"name": "r²SCAN", "program": "dft", "known_error": "In our tests on 74 crystals, none a known magnet or with a U, 83 quadrupole couplings lay typically 10% from the measured ones, but small ones can be far off, and in four salts with nearly degenerate d orbitals Fe's Mössbauer splittings were mostly 1.6 to 3 times too large."}, "notes": ["The gradients are for atoms at rest. Vzz is the tensor's principal value of largest size. A coupling is the size of eQVzz/h, for the isotope's tabulated quadrupole moment Q (Stone, IAEA, INDC(NDS)-0833, 2021).", "Spin–orbit coupling is left out, which can move the gradients at and beside In. In our tests it moved some heavy elements' by next to nothing, and Bi's in Bi₂Se₃ by over half.", "The gradients are those of the magnetic state, whose order, uneven filling of the orbitals or slight distortion can give a site a gradient or an asymmetry that the structure's symmetry forbids. Where it makes a site's atoms differ, the largest is given. An NQR line leaves out the hyperfine field of that order, which would split it."], "caution": "Some of these results are doubtful; see the notes after them.", "structure": {"cell": {"a": 10.286, "b": 3.476, "c": 7.233, "beta": 132.55}, "sites": [["Ti", "4i", 0.4025, 0, 0.6309], ["Nb", "2a", 0, 0, 0], ["In", "4i", 0.1927, 0, 0.7818]], "relaxed_in": "r²SCAN", "starting_structure": "a calculated one from the Alexandria database"}, "values": {"sites": {"Ti": {"Vzz_1e21_V_per_m2": 1.73, "asymmetry": 0.44, "isotope": "49Ti", "quadrupole_coupling_size_MHz": 10.3, "highest_NQR_line_MHz": 2.17}, "Nb": {"Vzz_1e21_V_per_m2": 5.87, "asymmetry": 0.95, "isotope": "93Nb", "quadrupole_coupling_size_MHz": 45.4, "highest_NQR_line_MHz": 6.99}, "In": {"Vzz_1e21_V_per_m2": -14.6, "asymmetry": 0.24, "Vzz_axis": "at 37° to its shortest bond (to Ti)", "isotope": "115In", "quadrupole_coupling_size_MHz": 273, "highest_NQR_line_MHz": 45.3}}}, "ground_state": {"method": "r²SCAN", "program": "dft", "energy_above_hull_meV_per_atom": 83, "magnetic_order": "antiferromagnetic"}, "notes_on_the_results": {"notes": ["By Löwdin's projections, In's p orbital along the axis of Vzz holds 0.95 electrons, and the two across it 0.75 each on average. These counts move charge from anions to cations, so they compare only between sites with like neighbours, and to about 0.03 electron. In our tests such counts followed large changes of a gradient, but not always those of about 10%.", "At Ti and Nb, a coarser mesh of k-points may change the gradient by up to a quarter, or by 0.04 × 10²¹ V/m² where it is small.", "Where the asymmetry is near 1, Vzz's sign and axis say little.", "The remaining notes are on the crystal's structure and ground state.", "Only some starts reach its moments, and DFT often gives such a metal moments that the real one lacks, so this one's may not be real.", "In its magnetic order, a distortion strains the crystal by up to 0.4% and shifts atoms by up to 0.01 Å, which is averaged out in the structure that is given."]}, "run_times": {"this_property": ["r²SCAN single point with electric field gradients, 2 runs (10 atoms, spin-polarised): 77 s (1,120 k-points) and 2.8 min (2,250 k-points) on 16 vCPUs (AMD EPYC).", "r²SCAN single point (10 atoms, 560 k-points, spin-polarised): 92 s on 16 vCPUs (Intel Xeon).", "Together these used 90 vCPU-minutes."]}}